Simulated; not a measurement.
{"formula": "SnS2", "space_group": "P-3m1", "property": "the thermal expansion, the Grüneisen parameter, and the volume and bulk modulus when warm", "method": {"name": "quasi-harmonic phonons, starting from the crystal as relaxed in r²SCAN+rVV10", "program": "The DFT code; the learned potential PET-OMAD; the learned potential PET-MAD; the learned potential PET-OMat", "settings": {"functional": "r2SCAN", "axes": false}, "run_in": "r²SCAN+rVV10", "by_quantity": ["Grüneisen parameter: r²SCAN+rVV10, quasi-harmonic to first order, at 300 K", "heat capacity: r²SCAN+rVV10, quasi-harmonic to first order, at constant pressure, with the electrons' part, if any, at 300 K", "linear thermal expansion: r²SCAN+rVV10, quasi-harmonic to first order, at 300 K; a mean over directions", "mean linear thermal expansion: r²SCAN+rVV10, quasi-harmonic to first order; a mean over directions"], "in_general": "Phonons at a few wavevectors are calculated with the crystal pulled and pushed, after relaxing it in the chosen functional. Grüneisen's relation gives the expansion, at the volume of 0 K. Further anharmonicity and magnetic disorder are left out. For 50 simple crystals at 300 K, PBEsol and r²SCAN were typically 5–10% off measurement, and one time in ten a quarter off (Adachi, 2009; Corruccini and Gniewek, 1961; others). The DFT code gives the forces and stresses. Our own scripts take the compliance and the phonons by finite differences, and sum over the modes. Learned potentials, on structures that they relaxed, usually guide the choice of wavevectors and swelling.", "caveats": ["Learned potentials only chose its wavevectors and screened its stability.", "Here the full approximation takes each frequency as a straight line in the strain. In our test on seven cubic crystals, a fifth to a third of its rise over the first-order value came from that simplification.", "This first-order formula was chosen here over the full quasi-harmonic one because it matched measured expansions better, and this crystal may have been among those compared."]}, "caution": "Some of these results are doubtful; see the notes after them.", "values": {"mean_linear_thermal_expansion_at_300_K_by_r²SCAN+rVV10_in_10⁻⁶/K": 11.1, "mean_linear_thermal_expansion_from_300_to_1000_K_by_r²SCAN+rVV10_in_10⁻⁶/K": 11.7, "mean_Grüneisen_parameter_at_300_K_by_r²SCAN+rVV10": 0.49, "thermal_pressure_coefficient_at_300_K_by_r²SCAN+rVV10_in_MPa/K": 0.79, "Reuss_bulk_modulus_at_300_K_by_r²SCAN+rVV10_in_GPa": null, "heat_capacity_at_constant_pressure_at_300_K_by_r²SCAN+rVV10_in_J/(K·mol_of_atoms)": 22.7, "volume_at_300_K_with_vibrations_by_r²SCAN+rVV10_in_Å³_per_atom": "23.34 (and 23.08 without them)", "mean_linear_thermal_expansion_at_300_K_in_the_full_quasi-harmonic_approximation_by_r²SCAN+rVV10_in_10⁻⁶/K": 12.8, "share_of_the_positive_part_of_the_expansion_at_300_K_that_modes_with_a_negative_Grüneisen_parameter_cancel_by_r²SCAN+rVV10_in_%": 1}, "structure": {"cell": {"a": 3.661, "c": 5.965}, "sites": [["Sn", "1a", 0, 0, 0], ["S", "2d", "1/3", "2/3", 0.2455]], "relaxed_in": "r²SCAN+rVV10", "starting_structure": "a measured one from the Crystallography Open Database"}, "notes_on_the_results": {"notes": ["Thermal expansion, quasi-harmonic to first order, in the DFT code with r²SCAN+rVV10. The phonons are frozen waves at the 19 distinct wavevectors of a superlattice 18.3 Å across, in supercells of up to 15 atoms, with the crystal pulled and pushed by up to 0.8%. The modes that bend and part the layers lie in a small part of the zone, so our own scripts interpolate the force constants to a dense mesh, leaving out the long-range field of any polar mode. A superlattice 11.0 Å across was passed over, since its interpolated modes dip too low. As a check, a set that samples the zone more coarsely (the 13 distinct wavevectors of a superlattice 14.6 Å across, in supercells of up to 12 atoms) gives a mean coefficient of 11.3 × 10⁻⁶/K and a mean Grüneisen parameter of 0.49.", "At 300 K the mean linear coefficient is 11.1 × 10⁻⁶/K. The mean coefficient is 7.2 at 100 K, 10.2 at 200 K, 11.5 at 400 K, 11.7 at 500 K, 11.8 at 700 K, 11.9 at 1000 K and 12.0 at 1300 K, and averages 11.7 from 300 to 1000 K. The modes and the stiffness are kept as at 0 K, so a real crystal's coefficient usually rises further when hot.", "At 300 K the coefficient is the mean Grüneisen parameter, 0.49, times the heat capacity, 1.62 J/(K cm³), over three times the bulk modulus, 23.6 GPa by Reuss's bound, all at the volume that zero-point motion gives at 0 K. The first two multiply to the thermal pressure coefficient, by which the pressure rises at fixed volume: 0.79 MPa/K. The full quasi-harmonic approximation, which lets the crystal soften as it swells, gives 12.8 × 10⁻⁶/K, and in insulators tends to overshoot. Here the full approximation takes each frequency as a straight line in the strain. In our test on seven cubic crystals, a fifth to a third of its rise over the first-order value came from that simplification.", "The lowest third of the modes, at 99 cm⁻¹ on average and with 79% of their kinetic energy on Sn, have a Grüneisen parameter of 0.62, and add 5.1 × 10⁻⁶/K to the mean coefficient. For the middle third (234 cm⁻¹, 90% on S) those are 0.51 and 3.8, and for the highest (304 cm⁻¹, 89% on S) 0.30 and 2.1. In the coarser set of wavevectors the parameters differ from these by up to 0.01, and the frequencies by up to 1%. Modes with a negative Grüneisen parameter cancel under 1% of what the rest adds. In the coarser set that share is 1%.", "Zero-point motion changes the static crystal's volume by +0.44%, and warming to 300 K by a further +0.72%, which makes 23.34 Å³ per atom. The bulk modulus, 24.9 GPa in the static crystal, changes far more steeply with that than a crystal's usually does. So the 21.3 GPa that it comes to when warm isn't counted as a result, and the coefficients, which are divided by it, are less sure. The heat capacity at 300 K is 22.6 J/(K·mol of atoms) at constant volume, and 22.7 at constant pressure.", "The calculated modes' frequencies follow, in cm⁻¹ at the volume of 0 K, with each one's Grüneisen parameter under an even pressure in brackets. At Γ: 2 × 208 (0.38), 2 × 210 (0.85), 318 (0.46), 344 (0.06). At q = (0, 0, 1/5): 2 × 15 (6.09), 26 (7.14), 2 × 204 (0.41), 2 × 213 (0.76), 316 (0.36), 360 (0.22). At q = (0, 0, 2/5): 2 × 25 (6.28), 41 (7.11), 2 × 200 (0.28), 2 × 216 (0.79), 313 (0.23), 362 (0.28). At q = (1/5, 0, 0): 37 (1.92), 63 (0.15), 108 (0.41), 195 (0.46), 232 (0.66), 248 (0.62), 299 (0.16), 312 (0.30), 324 (0.27). At q = (1/5, 0, 1/5): 42 (2.76), 65 (0.62), 109 (0.46), 193 (0.31), 233 (0.69), 247 (0.60), 286 (0.00), 310 (0.27), 330 (0.34). At q = (1/5, 0, 2/5): 45 (3.38), 67 (0.89), 108 (0.40), 197 (0.53), 231 (0.58), 243 (0.41), 278 (0.02), 309 (0.22), 330 (0.37). At q = (0, 1/5, 2/5): 43 (3.09), 66 (0.63), 107 (0.34), 203 (0.92), 227 (0.37), 239 (0.26), 283 (0.11), 310 (0.25), 326 (0.34). At q = (0, 1/5, 1/5): 38 (1.93), 63 (0.20), 107 (0.42), 202 (0.82), 228 (0.47), 243 (0.40), 295 (0.16), 314 (0.36), 319 (0.23). At q = (2/5, 0, 0): 71 (0.42), 95 (0.18), 167 (0.32), 187 (0.33), 250 (0.64), 265 (0.55), 287 (0.31), 305 (0.21), 318 (0.35). At q = (2/5, 0, 1/5): 73 (0.64), 95 (0.23), 168 (0.33), 190 (0.47), 249 (0.59), 261 (0.32), 285 (0.36), 304 (0.20), 320 (0.42). At q = (2/5, 0, 2/5): 71 (0.31), 95 (0.13), 167 (0.20), 198 (0.95), 245 (0.42), 260 (0.28), 281 (0.26), 306 (0.32), 319 (0.41). At q = (0, 2/5, 2/5): 68 (−0.29), 94 (0.04), 166 (0.12), 201 (1.11), 244 (0.36), 260 (0.29), 283 (0.35), 308 (0.39), 316 (0.31). At q = (0, 2/5, 1/5): 68 (−0.18), 94 (0.06), 166 (0.18), 194 (0.71), 247 (0.54), 263 (0.42), 287 (0.43), 307 (0.34), 315 (0.24). At q = (1/5, 1/5, 0): 62 (0.59), 108 (0.09), 147 (0.43), 214 (0.34), 244 (0.56), 260 (0.64), 296 (0.19), 303 (0.18), 311 (0.45). At q = (1/5, 1/5, 1/5): 62 (0.50), 108 (0.16), 146 (0.34), 218 (0.51), 241 (0.41), 259 (0.57), 294 (0.21), 304 (0.20), 311 (0.46). At q = (1/5, 1/5, 2/5): 62 (0.34), 110 (0.29), 145 (0.20), 223 (0.78), 237 (0.28), 255 (0.38), 291 (0.17), 306 (0.30), 311 (0.47). At q = (2/5, 1/5, 0): 73 (−0.26), 126 (0.15), 161 (0.31), 225 (0.32), 248 (0.77), 275 (0.49), 282 (0.41), 305 (0.21), 308 (0.29). At q = (2/5, 1/5, 1/5): 74 (−0.12), 127 (0.17), 161 (0.28), 228 (0.45), 244 (0.58), 271 (0.35), 282 (0.40), 306 (0.27), 310 (0.39). At q = (2/5, 1/5, 2/5): 75 (0.04), 127 (0.22), 161 (0.24), 232 (0.59), 237 (0.35), 267 (0.26), 280 (0.26), 309 (0.41), 311 (0.45). Here q is in the reciprocal axes of the conventional cell.", "In DFT the crystal is stable at the wavevectors that were calculated, at the volume that it has at rest, and hasn't been tested elsewhere. It is stable throughout the zone in the learned potentials PET-OMAD and PET-MAD, on structures that the potentials relaxed and DFT didn't. Left out are defects, melting and other changes of phase, and any anharmonicity beyond the modes' shift with strain. In our test in r²SCAN+rVV10 on four simple layered crystals, none of them a halide, the mean coefficient was up to 15% off the measured one, and an axis's up to a third."], "on_the_method": {"caveats": ["The modes that bend and part the layers lie in a small part of the zone, so our own scripts interpolate the force constants to a dense mesh, leaving out the long-range field of any polar mode. A superlattice 11.0 Å across was passed over, since its interpolated modes dip too low.", "In DFT the crystal is stable at the wavevectors that were calculated, at the volume that it has at rest, and hasn't been tested elsewhere. It is stable throughout the zone in the learned potentials PET-OMAD and PET-MAD, on structures that the potentials relaxed and DFT didn't. Left out are defects, melting and other changes of phase, and any anharmonicity beyond the modes' shift with strain. In our test in r²SCAN+rVV10 on four simple layered crystals, none of them a halide, the mean coefficient was up to 15% off the measured one, and an axis's up to a third."]}}, "run_times": {"this_calculation": ["The learned potential PET-OMAD, relaxation, and quasi-harmonic phonons in supercells (3-atom unit cell): 35 s on 4 vCPUs (AMD EPYC).", "The learned potential PET-MAD, relaxation, and quasi-harmonic phonons in supercells (3-atom unit cell): 50 s on 4 vCPUs (AMD EPYC).", "The learned potential PET-OMat, relaxation (3 atoms): 14 s on 4 vCPUs (AMD EPYC).", "r²SCAN+rVV10 single point, 40 runs: from 5 s (3 atoms, 450 k-points) to 1.8 min (6 atoms, 200 k-points) on 4 vCPUs, summing to 31 min.", "r²SCAN+rVV10 single point, 200 runs: from 17 s (9 atoms, 120 k-points) to 2.3 min (15 atoms, 80 k-points) on 16 vCPUs, summing to 2.9 h.", "Together these used 49 vCPU-hours."]}}